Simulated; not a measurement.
{"formula": "MgCu2Au8", "space_group": "C2/m", "property": "electric field gradients and quadrupole couplings", "method": {"name": "r²SCAN", "program": "dft", "known_error": "These runs use's own PAW data, which differ from the ground state's."}, "notes": ["The gradients are for atoms at rest. Vzz is the tensor's principal value of largest size. A coupling is the size of eQVzz/h, for the isotope's tabulated quadrupole moment Q (Stone, IAEA, INDC(NDS)-0833, 2021). A site's number counts its element's sites in the structure's order.", "Spin–orbit coupling is left out, which can move the gradients at and beside Au. In our tests it moved some heavy elements' by next to nothing, and Bi's in Bi₂Se₃ by over half."], "caution": "Some of these results are doubtful; see the notes after them.", "structure": {"cell": {"a": 14.272, "b": 4.101, "c": 6.516, "beta": 108.7}, "sites": [["Mg", "2a", 0, 0, 0], ["Cu", "4i", 0.2757, 0, 0.3622], ["Au", "4i", 0.1026, 0, 0.461], ["Au", "4i", 0.1809, 0, 0.9247], ["Au", "4i", 0.3552, 0, 0.7958], ["Au", "4i", 0.4539, 0, 0.271]], "relaxed_in": "r²SCAN", "starting_structure": "a calculated one from the Alexandria database"}, "values": {"sites": {"Mg": {"Vzz_1e21_V_per_m2": -0.53, "asymmetry": 0.36, "isotope": "25Mg", "quadrupole_coupling_size_MHz": 2.56, "highest_NQR_line_MHz": 0.751}, "Cu": {"Vzz_1e21_V_per_m2": -0.74, "asymmetry": 0.01, "isotope": "63Cu", "quadrupole_coupling_size_MHz": 3.91, "highest_NQR_line_MHz": 1.96}, "Au1": {"Vzz_1e21_V_per_m2": 6.21, "asymmetry": 0.94, "Vzz_axis": "at 50° to its shortest bond (to Cu)", "isotope": "197Au", "quadrupole_coupling_size_MHz": 82.1, "highest_NQR_line_MHz": 46.6}, "Au2": {"Vzz_1e21_V_per_m2": 4.92, "asymmetry": 0.79, "Vzz_axis": "along its bonds to Au and Mg", "isotope": "197Au", "quadrupole_coupling_size_MHz": 65.1, "highest_NQR_line_MHz": 35.8}, "Au3": {"Vzz_1e21_V_per_m2": 9.17, "asymmetry": 0.94, "Vzz_axis": "at 47° to its shortest bond (to Cu)", "isotope": "197Au", "quadrupole_coupling_size_MHz": 121, "highest_NQR_line_MHz": 69.0}, "Au4": {"Vzz_1e21_V_per_m2": -6.1, "asymmetry": 0.39, "Vzz_axis": "at 52° to its shortest bond (to Cu)", "isotope": "197Au", "quadrupole_coupling_size_MHz": 80.7, "highest_NQR_line_MHz": 41.3}}}, "ground_state": {"method": "r²SCAN", "program": "dft", "energy_above_hull_meV_per_atom": 13, "magnetic_order": "none"}, "notes_on_the_results": {"notes": ["At Au1, a coarser mesh of k-points changes the gradient by 8%.", "At Au2, a coarser mesh of k-points changes the gradient by 10%.", "At Au3, a coarser mesh of k-points changes the gradient by 6%.", "At Au4, a coarser mesh of k-points changes the gradient by 5%.", "By Löwdin's projections in the DFT code, Au1's d orbitals hold 9.78 electrons, and dxy + dx²−y² − (dxz + dyz)/2 − dz² is −0.01, with z along the axis of Vzz; Au3's d orbitals hold 9.78 electrons, and dxy + dx²−y² − (dxz + dyz)/2 − dz² is −0.01, with z along the axis of Vzz; Au4's d orbitals hold 9.78 electrons, and dxy + dx²−y² − (dxz + dyz)/2 − dz² is +0.01, with z along the axis of Vzz. These counts move charge from anions to cations, so they compare only between sites with like neighbours, and to about 0.03 electron. A positive imbalance makes Vzz more positive, but uneven p orbitals, which aren't counted, often outweigh it.", "The gradient at Au1, Au2, Au3 and Au4 is less sure than the known error says. Those of linear gold(I) were 11 to 38% too small, and those of square-planar gold(III) up to 1.9 mm/s off, most of all where the measured one is near zero.", "At Mg and Cu, a coarser mesh of k-points may change the gradient by up to a quarter, or by 0.04 × 10²¹ V/m² where it is small.", "Where the asymmetry is near 1, Vzz's sign and axis say little."]}, "run_times": {"this_property": ["r²SCAN single point with electric field gradients (11 atoms, 1,152 k-points): 55 s on 16 vCPUs (Intel Xeon).", "r²SCAN single point with electric field gradients on a coarser k-mesh as a check (11 atoms, 540 k-points): 1.7 min on 4 vCPUs (Intel Xeon).", "r²SCAN single point (11 atoms, 540 k-points): 25 s on 16 vCPUs (AMD EPYC).", "Together these used 28 vCPU-minutes."]}}